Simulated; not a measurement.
{"formula": "C22H32N4O4", "space_group": "P-1", "property": "band gap", "method": {"name": "HSE06, without phonons or spin–orbit coupling, but for the values that name the coupling", "program": "dft", "known_error": "In our tests on crystals of molecules or rare-gas atoms, HSE06's gap was 2 to 4.6 eV narrower than our G₀W₀'s and 3.8 narrower than one measured band gap, though 0.3 above one edge of absorption."}, "notes": ["Coordinates of k are in the reciprocal axes of the conventional cell."], "structure": {"cell": {"a": 4.97, "b": 8.796, "c": 12.317, "alpha": 105.65, "beta": 91.33, "gamma": 89.87}, "sites": [["C", "2i", 0.0477, 0.366, 0.3183], ["C", "2i", 0.0898, 0.8737, 0.8204], ["C", "2i", 0.0774, 0.808, 0.4448], ["C", "2i", 0.1302, 0.7158, 0.7666], ["C", "2i", 0.1299, 0.0462, 0.2106], ["C", "2i", 0.1837, 0.6435, 0.3999], ["C", "2i", 0.2653, 0.2867, 0.3503], ["C", "2i", 0.3048, 0.128, 0.2972], ["C", "2i", 0.3482, 0.3596, 0.0071], ["C", "2i", 0.352, 0.5116, 0.1028], ["C", "2i", 0.3881, 0.3961, 0.8946], ["H", "2i", 0.1414, 0.1873, 0.552], ["H", "2i", 0.1998, 0.4398, 0.6233], ["H", "2i", 0.1493, 0.8805, 0.3919], ["H", "2i", 0.1598, 0.8575, 0.53], ["H", "2i", 0.1591, 0.2955, 0.0055], ["H", "2i", 0.2265, 0.9367, 0.8873], ["H", "2i", 0.1836, 0.5869, 0.0915], ["H", "2i", 0.2194, 0.4703, 0.8804], ["H", "2i", 0.2164, 0.1899, 0.8013], ["H", "2i", 0.3027, 0.655, 0.7899], ["H", "2i", 0.3419, 0.8476, 0.1776], ["H", "2i", 0.3258, 0.485, 0.1836], ["H", "2i", 0.4137, 0.274, 0.7279], ["H", "2i", 0.4017, 0.3477, 0.4175], ["H", "2i", 0.4753, 0.0669, 0.3221], ["H", "2i", 0.5108, 0.281, 0.0199], ["O", "2i", 0.1603, 0.8924, 0.157], ["O", "2i", 0.4294, 0.6196, 0.3912], ["N", "2i", -0.0029, 0.5279, 0.3691], ["N", "2i", 0.3945, 0.2479, 0.8031]], "relaxed_in": "r²SCAN+rVV10", "starting_structure": "a measured one from the Crystallography Open Database"}, "values": {"band_gap_eV": 4.31, "gap_type": "direct", "valence_top_at": "zone-boundary point k = (0, 0.5, 0)", "conduction_bottom_at": "zone-boundary point k = (0, 0.5, 0)", "least_direct_gap_eV": 4.31, "band_gap_with_spin_orbit_eV": 4.31}, "ground_state": {"method": "r²SCAN+rVV10", "program": "dft", "energy_above_hull_meV_per_atom": 117, "band_gap_eV": 3.5, "magnetic_order": "none"}, "notes_on_the_results": {"notes": ["The valence bands are as high at the zone-boundary point k = (0, 0.5, −0.5), to within 0.01 eV.", "Spin–orbit coupling doesn't change the gap in r²SCAN on this structure, and so is taken not to change HSE06's.", "The remaining notes are on the crystal's structure and ground state.", "Its volume ends 5% smaller than in the measured structure from which it began. The calculation leaves out thermal and zero-point expansion."]}, "run_times": {"this_property": ["HSE06 single point with band energies (62 atoms, 12 k-points, bands at 5 k-points): 28 s on 16 vCPUs (AMD EPYC).", "r²SCAN single point, 2 runs (62 atoms): 8 s (24 k-points) and 17 s (90 k-points) on 16 vCPUs (AMD EPYC).", "r²SCAN single point with band energies, 2 runs (62 atoms, 24 k-points): 11 s (bands at 18 k-points) and 26 s (bands at 81 k-points) on 16 vCPUs (AMD EPYC).", "r²SCAN+SOC single point with band energies (62 atoms, 24 k-points, with a search for the band edges over many further k-points): 24 s on 16 vCPUs (AMD EPYC).", "Together these used 30 vCPU-minutes.", "Of these, the runs added for a study of the band edges with spin–orbit coupling (methods run: r²SCAN, r²SCAN+SOC) used 23 vCPU-minutes.", "A calculation may also rest on runs that weren't added for it."]}}